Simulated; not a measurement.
{"formula": "C10H18Cl2N2O4Zn", "space_group": "C2/c", "property": "spin–orbit splittings at the band edges", "method": {"name": "r²SCAN with spin–orbit coupling", "program": "dft", "known_error": "In our tests on 11 semiconductors with no atom heavier than tellurium, r²SCAN's split-off energies were typically 5% under the measured ones (in Carrier and Wei, arXiv:cond-mat/0403409), while its gaps are usually too narrow, and its spin splittings have had only one test against measurement (Sakano et al., arXiv:1205.3005)."}, "notes": ["The bands, and so the gap, were made self-consistent with spin–orbit coupling, with no atom moved.", "The crystal has an inversion, which with time reversal keeps every level twofold, so no band's spins are split.", "Coordinates of k are in the reciprocal axes of the conventional cell.", "The remaining notes are on the crystal's structure and ground state.", "In a crystal of molecules, the gap in r²SCAN+rVV10 was typically 35 to 45% narrower than by G₀W₀ in our tests."], "values": {"r²SCAN_gap_without_the_coupling_eV": 5.53, "r²SCAN_gap_with_the_coupling_eV": 5.53, "valence_top_at": "near k = (0, 0.5, 0)", "conduction_bottom_at": "Γ", "valence_spin_splitting_meV": 0, "valence_spin_splitting_coefficient_α_eV_Å": 0, "conduction_spin_splitting_meV": 0, "conduction_spin_splitting_coefficient_α_eV_Å": 0}, "structure": {"cell": {"a": 18.412, "b": 5.903, "c": 13.136, "beta": 105.06}, "sites": [["N", "8f", 0.1054, 0.1571, 0.1472], ["H", "8f", 0.052, 0.0539, 0.9925], ["H", "8f", 0.0587, 0.1109, 0.1711], ["H", "8f", 0.0614, 0.3536, 0.0099], ["H", "8f", 0.1264, 0.3103, 0.1831], ["H", "8f", 0.1626, 0.1388, 0.9287], ["H", "8f", 0.1894, 0.1893, 0.5403], ["H", "8f", 0.1972, 0.3265, 0.0355], ["H", "8f", 0.2037, 0.0179, 0.2489], ["H", "8f", 0.2374, 0.486, 0.3876], ["Zn", "4e", 0, 0.5409, 0.25], ["C", "8f", 0.0887, 0.1907, 0.0308], ["C", "8f", 0.1262, 0.2496, 0.6898], ["C", "8f", 0.1635, 0.0261, 0.6744], ["C", "8f", 0.1661, 0.1694, 0.0117], ["C", "8f", 0.2018, 0.0294, 0.5828], ["O", "8f", 0.0578, 0.2354, 0.6935], ["O", "8f", 0.165, 0.4235, 0.6987], ["Cl", "8f", 0.0722, 0.3163, 0.3731]], "relaxed_in": "r²SCAN+rVV10", "starting_structure": "a measured one from the Crystallography Open Database"}, "ground_state": {"method": "r²SCAN+rVV10", "program": "dft", "energy_above_hull_meV_per_atom": 120, "magnetic_order": "none"}, "notes_on_the_results": {"notes": ["Without the coupling, neither edge is a threefold level that lies clear of the other bands, so no split-off energy is given."]}, "run_times": {"this_property": ["r²SCAN single point, 2 runs (74 atoms): 5 s (16 k-points) and 30 s (81 k-points) on 16 vCPUs.", "r²SCAN single point with band energies, 2 runs (74 atoms, 16 k-points): 7 s (bands at 14 k-points) and 16 s (bands at 57 k-points) on 16 vCPUs (AMD EPYC).", "r²SCAN+SOC single point with band energies (74 atoms, 16 k-points, with a search for the band edges over many further k-points): 63 s on 16 vCPUs (Intel Xeon).", "Together these used 32 vCPU-minutes."]}}